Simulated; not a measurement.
{"material": "amorphous Si₅₅B₄₅ oxynitride with 50% N", "nominal_atomic_percent": {"B": 18.6, "N": 29.34, "O": 29.34, "Si": 22.73}, "how_its_cells_were_made": "The learned potential PET-MAD-S 1.6 cooled 6 melts of about 100 atoms (starting temperature 3900 to 4300 K) at 110 to 120 K/ps, with its pressure corrected to DFT's, to 45% of their starting temperature, and then to 300 K in a few ps. VASP, in r²SCAN+rVV10 without spin, then relaxed each glass's atoms and volume at 0 K. Springs kept the hot anions from pairing. So fast a quench leaves more disorder than a real glass has, and the composition may really crystallise or unmix.", "cell": "Number 4 of 6. One cell's values scatter about the glass's.", "atoms_in_the_cell": {"B": 18, "N": 28, "O": 29, "Si": 22}, "structure": {"method": "A learned potential's quench, last relaxed in r²SCAN+rVV10 by our DFT code.", "cubic_cell_side_angstrom": 10.371, "positions_angstrom": {"B": [[8.71, 2.41, 7.76], [5.59, 9.69, 6.19], [4.16, 1.88, 0.88], [8.22, 7.4, 5.02], [5.68, 7.49, 5.75], [1.66, 9.93, 3.47], [8.55, 10.23, 1.15], [8.47, 4.77, 6.65], [0.01, 1.67, 9.58], [8.05, 0.77, 9.43], [1.87, 2.56, 5.99], [4.07, 2.7, 6.74], [9.62, 9.74, 3.27], [3.75, 8.88, 4.48], [0.86, 5.26, 2.35], [3.65, 0.73, 8.25], [0.12, 4.13, 6.55], [0.56, 0.31, 1.29]], "N": [[2.93, 2.16, 1.56], [8.65, 7.79, 6.34], [4.69, 8.68, 5.58], [1.36, 5.78, 3.6], [9.75, 4.99, 5.74], [6.77, 7.66, 4.83], [7.13, 4.39, 6.04], [8.45, 4.59, 10.35], [0.44, 9.55, 7.16], [6.21, 3.96, 8.73], [3.08, 10.16, 3.99], [9.45, 3.67, 7.59], [9.07, 1.62, 8.88], [0.12, 5.85, 9.64], [1.54, 3.87, 6.53], [6.64, 1.02, 9.31], [0.65, 0.42, 10.04], [4.71, 0.7, 1.55], [4.29, 4.16, 6.92], [0.57, 2.97, 9.88], [5.91, 6.64, 6.96], [1.79, 10.12, 2.05], [9.73, 9.95, 1.86], [6.04, 8.95, 0.11], [6.4, 0.1, 5.27], [4.53, 1.76, 7.69], [0.42, 9.85, 4.18], [3.24, 2.34, 5.64]], "O": [[3.23, 5.94, 5.47], [7.7, 7.98, 8.77], [10.03, 5.77, 1.97], [2.3, 6.01, 7.98], [2.34, 0.56, 8.01], [9.06, 6.88, 4.09], [0.88, 1.65, 5.84], [5.86, 4.24, 1.18], [9.02, 0.47, 5.77], [7.61, 2.03, 7.02], [6.24, 6.26, 10.09], [5.95, 9.5, 7.51], [8.22, 5.67, 7.74], [0.4, 1.74, 1.76], [8.53, 10.09, 10.16], [0.79, 7.33, 5.6], [8.35, 7.3, 0.79], [5.39, 3.39, 3.87], [7.4, 0.36, 1.72], [7.02, 4.99, 3.34], [8.38, 9.41, 3.77], [3.27, 7.81, 3.75], [4.17, 5.51, 2.94], [4.16, 10.25, 9.19], [7.76, 2.38, 4.41], [1.61, 8.33, 9.26], [1.5, 4.33, 1.64], [4.55, 2.51, 10.15], [5.83, 9.06, 2.82]], "Si": [[9.3, 6.0, 0.56], [6.72, 4.71, 10.22], [7.54, 7.11, 7.44], [3.21, 0.61, 2.38], [0.21, 0.18, 5.75], [6.91, 3.77, 4.47], [1.05, 6.89, 8.63], [3.03, 6.21, 3.9], [6.81, 9.22, 4.09], [5.97, 9.98, 1.49], [0.06, 6.21, 4.67], [1.25, 9.86, 8.69], [1.41, 2.82, 1.09], [5.51, 4.59, 2.73], [7.07, 7.64, 10.21], [10.31, 7.92, 6.87], [9.85, 4.23, 9.31], [5.61, 2.36, 8.92], [7.65, 1.25, 5.59], [5.89, 4.85, 7.17], [5.75, 9.92, 9.08], [2.81, 5.05, 6.75]]}}, "density": {"method": "The volume that VASP's r²SCAN+rVV10 gave after the learned potential's quench.", "known_error": "It was 4% from the measured density (root mean square) in 45 oxide glasses and dense films.", "g_per_cm3": 2.48}, "thermal_conductivity": {"method": "Calculated by the harmonic theory of Allen and Feldman, in r²SCAN+rVV10 without spin, by our plane-wave PAW DFT code. That relaxed the cell's atoms again at its volume, to 0.003 eV/Å, and found its force constants by perturbation theory, at 500 eV and Γ. They were interpolated to 4×4×4 wavevectors. The long-ranged forces of the Born charges are left out in this cell, where the filled and empty levels at that k-point, which may be a defect's, lie within 0.5 eV, and the levels there are smeared by 0.05 eV. A mode's diffusivity sums its couplings to the others by the heat flux, and we gave that sum's delta function a Gaussian's standard deviation of 2.1 meV, which is four spacings of the lower half of the modes. The modes have Bose–Einstein statistics, and the structure is frozen at every temperature. Anharmonicity, the long free paths of sound waves, any electrons' heat and a film's interfaces are left out.", "known_error": "It usually reads low, and it failed its check on films. For about 55 bulk oxide glasses at room temperature, it gave a median 0.8 of the measured value, and 0.65 to 1.1 for eight in ten. About a quarter of those were measured as diffusivities, which we multiplied by our own heat capacities. For 19 oxide and nitride films the median was 0.8 too, but that range was 0.5 to 1.6, and it predicted the changes between one laboratory's films no better than assuming none. In–Zn and In–Ga–Zn oxides read 0.45 to 0.75, and no oxide of Hf or Zr could be checked. Other temperatures are nearly unchecked, and the cold values can be much lower still, as Si₃N₄'s was at 100 K.", "at_300_k_w_per_m_k": 0.975, "along_x_y_and_z_at_300_k_w_per_m_k": [1.07, 0.903, 0.955], "by_temperature_w_per_m_k": {"100 K": 0.383, "150 K": 0.593, "200 K": 0.755, "250 K": 0.88, "300 K": 0.975, "400 K": 1.1, "500 K": 1.19, "600 K": 1.24}}, "run_times": ["r²SCAN+rVV10 relaxation, perturbation theory and Allen–Feldman sums in our DFT code (97 atoms): 239 s on 16 vCPUs (AMD EPYC)."]}